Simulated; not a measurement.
{"title": "HF replacing H on (*C)₂(*CH)CH, with a second HF as the proton's relay, on diamond(100)-(2×1), with one H on each dimer atom", "sort": "exchange of an end group", "process": "chemical etching, by neutral molecules or atoms in a vacuum, with no ions, light or solvent", "equation": "(*C)₂(*CH)CH + HF(g) + HF(g) → (*C)₂(*CH)CF + HF(g) + H₂(g)", "notation": "A star marks an atom that is bound to the rest of the solid, a dot a dangling bond, and (g) one molecule or atom in the gas.", "surface": "diamond(100)-(2×1), with one H on each dimer atom.", "molecules": ["HF, hydrogen fluoride"], "series": [{"series": "A molecule breaks one of a surface atom's bonds (the etchant: HF; the surface: diamond(100)-(2×1), with one H on each dimer atom; the site: 1; the bond: to H; the atom's end groups: H; the atom's bonds to the solid: 3)", "what_changes": "the proton's relay", "here": "HF"}, {"series": "A molecule breaks one of a surface atom's bonds (the etchant: HF; the proton's relay: HF; the atom's end groups: H; the atom's bonds to the solid: 3; the kind of bond: an end group's)", "what_changes": "the surface and its site", "here": "diamond(100)-(2×1), with one H on each dimer atom; site 1; (*C)₂(*CH)CH; bond to H"}], "method": {"slab": "The slab was cut from the bulk crystal, with 8 atomic layers and a back of H-ended dimers. The lowest 3 layers and their H are held. For this record DFT relaxed all but the 64 held atoms of the slab's 160 (C₁₂₈H₃₂), in a periodic cell of 10.06 by 10.06 Å at 90° (1.01 nm²) that is 25 Å high. The cell's sides and the held atoms' places were set beforehand, with our DFT code, another plane-wave PAW code.", "dft": "Plane-wave PAW DFT in VASP 6.6.1, with a cutoff of 500 eV, a 2×2 mesh of k-points shifted from Γ by 0.5 and 0.5 of a step, Gaussian smearing of 0.01 eV and a dipole correction. Each gas is one molecule in a box, at the same cutoff. The PAW datasets are VASP's C_GW_new, F_GW_new and H_GW, whose projectors are applied in real space on slabs. Structures were converged on r²SCAN+rVV10's own forces, to 0.03 eV/Å unless a doubt says otherwise, by our optimiser, in which a learned potential only chooses the next point. Each energy is then a single point from a fresh start, with its total moment held at a whole number. Where a closed shell on a slab had orbitals that polarise easily, or a narrow gap, a start with opposed moments was tried too, and a triplet if that won, if the gap was narrow or, in r²SCAN+rVV10, if one atom had filled and empty levels close together. A molecule with a small gap was tried at other total moments. Other methods began from r²SCAN+rVV10's moments, and on a slab kept an open shell's total. The lowest state is given, and that search can miss a lower one. The values in HSE06-D3(BJ), rev-vdW-DF2 and RPBE are such single points on r²SCAN+rVV10's structures, and not those methods' own minima or saddles. RPBE has no dispersion term, so can put a state that dispersion binds, as it does a large adsorbed molecule, far too high. Short launches in RPBE start each run, seed its spins, and print the charges of r²SCAN+rVV10's orbitals, which they then hold still. Their energies and forces, of which VASP can warn, aren't used. HSE06's exact exchange is on VASP's coarser grid (PRECFOCK = Fast), which by an estimate puts about 1% of such cases off by 0.02 to 0.05 eV, or over 10% of a small value.", "search": "Paths were searched with the potential PET-MAD (PET-MAD-S 1.6, learned from r²SCAN without spin), with D3(BJ) added. From 1 choice of reacting atoms it relaxed 306 poses with the bonds half made, tried to climb from 26 of them to saddles, and drove the bonds from 30 other starts, and found 5 paths, repeats included. 2 of the lowest paths were then tried in DFT. The record gives one that runs downhill from the gas if there is one, and otherwise the lowest, preferring those without side reactions. Each saddle has a negative curvature in DFT, and was followed down on both sides. A lower path, or another reaction altogether, may exist. Any barrier between the gas and the path's start wasn't searched for in DFT. Beside those counts, a second search from 34 new starts, with another learned potential, offered DFT no further path. The lowest product was also sought by a second search, from new starts.", "clusters": "A value “on a cluster” is the slab's in HSE06-D3(BJ), plus the named method's less HSE06-D3(BJ)'s on C4H12F2, which is cut from each structure around the reacting atoms, with H on its 8 cut bonds. A gas is its own cluster. Those runs are PySCF's, all-electron and scalar-relativistic (X2C), with density fitting and no counterpoise correction. The functionals are in x2c-TZVPPall with added diffuse functions, and the VV10 and rVV10 terms are evaluated on densities that were converged without them. CCSD(T) is on restricted Hartree–Fock orbitals in x2c-TZVPPall, with a frozen core, and without the empty natural orbitals that MP2 and HSE06 hardly fill. MP2 adds those orbitals and the step to x2c-QZVPPall with diffuse functions, without extrapolating. Whatever the cluster leaves out, such as most of a molecule's binding by dispersion, stays the hybrid's. As a test of the cut, the change from r²SCAN+rVV10 to HSE06-D3(BJ) in the barrier differs by 0.03 eV between cluster and slab, or 1% of that value. In six steps of deposition, ωB97M-V's values on a cluster lay a mean 0.07 eV (6%) from its values on the whole slab in our DFT code, mostly binding more, and 0.19 eV (25%) for one adsorption.", "zero_point_terms": "They are harmonic, from the vibrations of 10 atoms at and around the reacting bonds, with all the others held. DFT's are from central differences of 0.03 Å, which soften the turning of an X–H, so that a free H₂'s or HF's reads up to about 200i cm⁻¹. "}, "known_errors": ["Where 17 saddles from the same search were set against experiments, mostly for small molecules on silicon and metals, r²SCAN+rVV10's energy from the gas was off by 0.38 eV on average (70% of their mean size), and too low in 16. Against seven measured activation energies of eliminations from silanes, halodisilanes and germanes in the gas, r²SCAN+rVV10 with zero-point terms was off by 0.18 eV on average (8%), and missed our mark on the changes between like reactions (0.28 eV off, or about 100% of their mean size). On those molecules ωB97M-V (7%) and CCSD(T) (5%) met our marks. The highest step of one atom's removal didn't predict the measured activation energies of eight whole etches of Si and SiO₂, and missed our mark. Three of those, all by halogens or their atoms, had a stage for which no path to a stable product was found, and the other five were off by 0.8 eV on average (about 80%). These checks, and any counts of repeated searches, are from calculations in our DFT code, another code. The quickest 26 of 28 steps that were searched afresh in both codes had the same sort of outcome, though in one a search found only a part of the path. Their r²SCAN+rVV10 barriers and other energies differed by a mean 0.018 eV (under 2%), and by at most 0.05 eV but for two reaction energies (0.13 and 0.28 eV), whose searches probably found different products. The other 2 weren't compared.", "In a random 44 steps with a whole barrier, a harder search from another seed moved that by a mean 0.04 eV (3%), and lowered no highest saddle by over 0.05 eV, but in two it found only a barrier 0.3 or 0.5 eV (5 or 48%) higher. Of eight with a partial or stray path, it lowered one by 1.05 eV (75% of those barriers' mean). Of 11 with no barrier, it gave a saddle in one. ", "Energies are electronic ones, extrapolated to no smearing, with no zero-point, thermal or entropy terms and no spin–orbit coupling. They hold for this slab and coverage, and the slab's size wasn't varied for this case."], "doubts": ["Some of these results are doubtful; see the notes after them."], "reacting_bonds": {"mechanism_searched": "The reacting C atom gains F, and the H atom from which it parts gains H. The proton goes by way of a second HF, which takes it and gives up one of its own.", "site_and_mechanism": "by a relay", "bonds_to_form": ["C113–F161", "F163–H162", "H145–H164"], "bonds_to_break": ["F161–H162", "F163–H164", "C113–H145"]}, "outcome": "One saddle was found on the path.", "values": [{"quantity": "barrier", "definition": "The energy of the saddle less that of the path's start.", "eV": {"r²SCAN+rVV10": 3.19, "CCSD(T) on a cluster": 3.66, "HSE06-D3(BJ)": 3.48, "rev-vdW-DF2": 3.0, "RPBE": 3.14, "ωB97M-V on a cluster": 3.4}, "agreement": "The slab's 3 methods with dispersion span 0.48 eV, or 15% of r²SCAN+rVV10's value.", "zero_point_term_to_add_eV": {"r²SCAN+rVV10": -0.28}}, {"quantity": "saddle's energy from the gas", "definition": "The energy of the saddle less that of the reactants apart. It's negative where the saddle lies below the gas's level.", "eV": {"r²SCAN+rVV10": 2.63, "CCSD(T) on a cluster": 3.24, "HSE06-D3(BJ)": 3.01, "rev-vdW-DF2": 2.54, "RPBE": 3.01, "ωB97M-V on a cluster": 2.94}, "agreement": "The slab's 3 methods with dispersion agree on the sign, and span 0.47 eV, or 18% of r²SCAN+rVV10's value. RPBE, without dispersion, has the same sign as r²SCAN+rVV10.", "zero_point_term_to_add_eV": {"r²SCAN+rVV10": -0.17}}, {"quantity": "reverse barrier", "definition": "The energy of the saddle less that of the path's end.", "eV": {"r²SCAN+rVV10": 2.43, "CCSD(T) on a cluster": 2.79, "HSE06-D3(BJ)": 2.59, "rev-vdW-DF2": 2.31, "RPBE": 2.31, "ωB97M-V on a cluster": 2.59}, "agreement": "The slab's 3 methods with dispersion span 0.28 eV, or 12% of r²SCAN+rVV10's value.", "zero_point_term_to_add_eV": {"r²SCAN+rVV10": -0.07}}, {"quantity": "adsorption energy", "definition": "The energy of the path's start less that of the reactants apart. It's negative where the gas binds, before it reacts. Only places near the reacting sites were searched.", "eV": {"r²SCAN+rVV10": -0.56, "CCSD(T) on a cluster": -0.42, "HSE06-D3(BJ)": -0.47, "rev-vdW-DF2": -0.46, "RPBE": -0.13, "ωB97M-V on a cluster": -0.45}, "agreement": "The slab's 3 methods with dispersion agree on the sign, and span 0.10 eV, or 18% of r²SCAN+rVV10's value. RPBE, without dispersion, has the same sign as r²SCAN+rVV10.", "zero_point_term_to_add_eV": {"r²SCAN+rVV10": 0.11}}, {"quantity": "reaction energy", "definition": "The energy of the products apart less that of the reactants apart. It's negative where the step releases energy. The surface after was relaxed from this path's end, and may not be in its lowest form.", "eV": {"r²SCAN+rVV10": 0.64, "CCSD(T) on a cluster": 0.82, "HSE06-D3(BJ)": 0.81, "rev-vdW-DF2": 0.62, "RPBE": 0.82, "ωB97M-V on a cluster": 0.74}, "agreement": "The slab's 3 methods with dispersion agree on the sign, and span 0.19 eV, or 30% of r²SCAN+rVV10's value. RPBE, without dispersion, has the same sign as r²SCAN+rVV10.", "zero_point_term_to_add_eV": {"r²SCAN+rVV10": -0.22}}, {"quantity": "reaction energy before anything leaves", "definition": "The energy of the path's end less that of the reactants apart.", "eV": {"r²SCAN+rVV10": 0.2, "CCSD(T) on a cluster": 0.45, "HSE06-D3(BJ)": 0.42, "rev-vdW-DF2": 0.23, "RPBE": 0.7, "ωB97M-V on a cluster": 0.35}, "agreement": "The slab's 3 methods with dispersion agree on the sign, and span 0.22 eV, or 110% of r²SCAN+rVV10's value. RPBE, without dispersion, has the same sign as r²SCAN+rVV10.", "zero_point_term_to_add_eV": {"r²SCAN+rVV10": -0.11}}, {"quantity": "desorption energy of what leaves", "definition": "The energy of the products apart less that of the path's end. It includes the surface's relaxation afterwards, and no barrier to it was searched for.", "eV": {"r²SCAN+rVV10": 0.44, "CCSD(T) on a cluster": 0.37, "HSE06-D3(BJ)": 0.39, "rev-vdW-DF2": 0.39, "RPBE": 0.12, "ωB97M-V on a cluster": 0.39}, "agreement": "The slab's 3 methods with dispersion agree on the sign, and span 0.05 eV, or 11% of r²SCAN+rVV10's value. RPBE, without dispersion, has the same sign as r²SCAN+rVV10.", "zero_point_term_to_add_eV": {"r²SCAN+rVV10": -0.11}}], "rate_constants": {"about": "log₁₀ of rates in s⁻¹ over one saddle at one site, by harmonic transition-state theory. Each takes its method's energies, and r²SCAN+rVV10's quantum vibrations of the atoms that the zero-point terms cover, with those under 50 cm⁻¹ raised to that. The spread is that of the methods with dispersion. It isn't the whole error, since tunnelling, other paths, anharmonic motion and the other atoms' entropy are left out. None is given where a barrier is too low for the theory, or from a molecule that the method binds by under 3kT. They haven't been checked against measurements, and aren't rates of growth or etching.", "tables": [{"of": "From the path's start over the saddle. The molecule can desorb instead, so this doesn't rank gases by how readily they react.", "rates": [{"celsius": 25, "log10_per_second": {"r²SCAN+rVV10": -36.6, "CCSD(T) on a cluster": -44.7, "HSE06-D3(BJ)": -41.5, "rev-vdW-DF2": -33.4, "RPBE": null, "ωB97M-V on a cluster": -40.2}, "spread_in_decades": 11.3}, {"celsius": 250, "log10_per_second": {"r²SCAN+rVV10": -15.3, "CCSD(T) on a cluster": -19.9, "HSE06-D3(BJ)": -18.1, "rev-vdW-DF2": -13.5, "RPBE": null, "ωB97M-V on a cluster": -17.4}, "spread_in_decades": 6.4}, {"celsius": 600, "log10_per_second": {"r²SCAN+rVV10": -3.9, "CCSD(T) on a cluster": -6.7, "HSE06-D3(BJ)": -5.6, "rev-vdW-DF2": -2.8, "RPBE": null, "ωB97M-V on a cluster": -5.1}, "spread_in_decades": 3.9}]}, {"of": "Backwards from the path's end over the saddle. The molecule can desorb instead, so this doesn't rank gases by how readily they react.", "rates": [{"celsius": 25, "log10_per_second": {"r²SCAN+rVV10": -27.7, "CCSD(T) on a cluster": -33.8, "HSE06-D3(BJ)": -30.5, "rev-vdW-DF2": -25.7, "RPBE": null, "ωB97M-V on a cluster": -30.4}, "spread_in_decades": 8.1}, {"celsius": 250, "log10_per_second": {"r²SCAN+rVV10": -10.7, "CCSD(T) on a cluster": -14.2, "HSE06-D3(BJ)": -12.3, "rev-vdW-DF2": -9.6, "RPBE": null, "ωB97M-V on a cluster": -12.3}, "spread_in_decades": 4.6}, {"celsius": 600, "log10_per_second": {"r²SCAN+rVV10": -1.7, "CCSD(T) on a cluster": -3.8, "HSE06-D3(BJ)": -2.7, "rev-vdW-DF2": -1.0, "RPBE": null, "ωB97M-V on a cluster": -2.6}, "spread_in_decades": 2.8}]}]}, "notes": ["A separate search over sites and conformers found no product of this equation alone that lies more than 0.05 eV below this path's."], "states": {"about": "All of these are r²SCAN+rVV10's, unless a key names another method. An atom's number is its place in the cell, and a bonded neighbour is any atom within about 1.3 times the sum of the covalent radii, which at a saddle can be a mere contact. Energies count from the surface before the step, with any arriving gas far away. An imaginary wavenumber is from DFT's curvature along a direction that the optimiser's model gave, so its size is roughly a lower limit. Stiff vibrations are the harmonic ones above 1300 cm⁻¹, of the atoms around the reacting bonds alone. A slab's gap and edges are those of the whole thin slab at its k-points, surface states and underside included, so they aren't the material's own. Those points omit Γ, so they can overstate even the slab's gap, and serve only to compare states. Where a molecule has no bound empty level, its LUMO is a state of its box. The dipole is the whole cell's, and is positive where its positive end is on top. Bader's charges are from VASP's smooth valence density, in basins that critic2 found, and in tests lay up to 0.23 e from those of our DFT code (about 6% of Si's, and 10% of H's). ", "in_order": [{"state": "the surface before the step", "is": "a minimum", "lengths_Å": {"C113–H145": 1.1}, "stiff_vibrations_per_cm": [3018, 3030], "bonded_neighbours_Å": {"C113": "H145 1.10, C98 1.54, C102 1.54, C116 1.62", "H145": "C113 1.10"}, "bader_charges_e": {"C113": 0.03, "H145": -0.04}, "gap_eV": {"r²SCAN+rVV10": 4.36, "HSE06-D3(BJ)": 4.62}, "band_edges_from_the_vacuum_eV": {"r²SCAN+rVV10": {"highest_filled": -4.66, "lowest_empty": -0.3}, "HSE06-D3(BJ)": {"highest_filled": -5.11, "lowest_empty": -0.49}}, "dipole_e_Å": 0.0}, {"state": "the first arriving gas", "is": "a molecule of HF", "lengths_Å": {"F161–H162": 0.92}, "stiff_vibrations_per_cm": [4055], "bonded_neighbours_Å": {"F161": "H162 0.92", "H162": "F161 0.92"}, "bader_charges_e": {"F161": -0.77, "H162": 0.77}, "homo_lumo_gap_eV": {"r²SCAN+rVV10": 9.72, "HSE06-D3(BJ)": 10.73}}, {"state": "the second arriving gas", "is": "a molecule of HF", "lengths_Å": {"F163–H164": 0.92}, "stiff_vibrations_per_cm": [4055], "bonded_neighbours_Å": {"F163": "H164 0.92", "H164": "F163 0.92"}, "bader_charges_e": {"F163": -0.77, "H164": 0.77}, "homo_lumo_gap_eV": {"r²SCAN+rVV10": 9.72, "HSE06-D3(BJ)": 10.73}}, {"state": "the path's start", "is": "a minimum", "energy_eV": -0.56, "lengths_Å": {"C113–F161": 4.35, "F163–H162": 1.73, "H145–H164": 1.75, "F161–H162": 0.93, "F163–H164": 0.94, "C113–H145": 1.1}, "stiff_vibrations_per_cm": [2947, 3042, 3724, 3795], "bonded_neighbours_Å": {"C113": "H145 1.10, C102 1.54, C98 1.54, C116 1.63", "H145": "C113 1.10", "F161": "H162 0.93", "H162": "F161 0.93", "F163": "H164 0.94", "H164": "F163 0.94"}, "bader_charges_e": {"C113": 0.02, "H145": -0.08, "F161": -0.79, "H162": 0.76, "F163": -0.79, "H164": 0.77, "sum over the atoms from the gas": -0.04}, "gap_eV": {"r²SCAN+rVV10": 4.39, "HSE06-D3(BJ)": 4.65}, "dipole_e_Å": -0.34}, {"state": "the saddle", "is": "a saddle", "energy_eV": 2.63, "lengths_Å": {"C113–F161": 3.26, "F163–H162": 1.18, "H145–H164": 0.76, "F161–H162": 1.11, "F163–H164": 1.98, "C113–H145": 2.7}, "angles_deg": {"H162–F161–C113": 73, "H145–C113–F161": 61, "F161–H162–F163": 170, "H164–F163–H162": 76, "F163–H164–H145": 173, "C113–H145–H164": 78}, "stiff_vibrations_per_cm": [1327, 1346, 1529, 3108, 4114], "bonded_neighbours_Å": {"C113": "C98 1.45, C102 1.45, C116 1.56", "H145": "H164 0.76", "F161": "H162 1.11", "H162": "F161 1.11, F163 1.18", "F163": "H162 1.18", "H164": "H145 0.76"}, "bader_charges_e": {"C113": 0.02, "H145": -0.13, "F161": -0.82, "H162": 0.73, "F163": -0.82, "H164": 0.13}, "gap_eV": {"r²SCAN+rVV10": 1.78, "HSE06-D3(BJ)": 2.64}, "dipole_e_Å": -1.43}, {"state": "the path's end", "is": "a minimum", "energy_eV": 0.2, "lengths_Å": {"C113–F161": 1.43, "F163–H162": 0.94, "H145–H164": 0.75, "F161–H162": 1.67, "F163–H164": 2.66, "C113–H145": 4.3}, "stiff_vibrations_per_cm": [3056, 3679, 4355], "bonded_neighbours_Å": {"C113": "F161 1.43, C98 1.53, C102 1.53, C116 1.61", "H145": "H164 0.75", "F161": "C113 1.43", "H162": "F163 0.94", "F163": "H162 0.94", "H164": "H145 0.75"}, "bader_charges_e": {"C113": 0.47, "H145": -0.02, "F161": -0.68, "H162": 0.78, "F163": -0.81, "H164": 0.02}, "gap_eV": {"r²SCAN+rVV10": 4.38, "HSE06-D3(BJ)": 4.68}, "dipole_e_Å": -0.46}, {"state": "the surface after the step", "is": "a minimum", "lengths_Å": {"C113–F161": 1.4}, "stiff_vibrations_per_cm": [3039], "bonded_neighbours_Å": {"C113": "F161 1.40, C102 1.53, C98 1.53, C116 1.61", "F161": "C113 1.40"}, "bader_charges_e": {"C113": 0.54, "F161": -0.69}, "gap_eV": {"r²SCAN+rVV10": 4.38, "HSE06-D3(BJ)": 4.62}, "band_edges_from_the_vacuum_eV": {"r²SCAN+rVV10": {"highest_filled": -4.96, "lowest_empty": -0.58}, "HSE06-D3(BJ)": {"highest_filled": -5.44, "lowest_empty": -0.82}}, "dipole_e_Å": -0.17}, {"state": "the first leaving gas", "is": "a molecule of HF", "lengths_Å": {"F163–H162": 0.92}, "stiff_vibrations_per_cm": [4044], "bonded_neighbours_Å": {"H162": "F163 0.92", "F163": "H162 0.92"}, "bader_charges_e": {"H162": 0.75, "F163": -0.75}, "homo_lumo_gap_eV": {"r²SCAN+rVV10": 9.72, "HSE06-D3(BJ)": 10.72}}, {"state": "the second leaving gas", "is": "a molecule of H₂", "lengths_Å": {"H145–H164": 0.74}, "stiff_vibrations_per_cm": [4377], "bonded_neighbours_Å": {"H145": "H164 0.74", "H164": "H145 0.74"}, "bader_charges_e": {"H145": 0.03, "H164": -0.03}, "homo_lumo_gap_eV": {"r²SCAN+rVV10": 10.86, "HSE06-D3(BJ)": 11.46}}]}, "structures": {"about": "Positions in Å of the reacting groups and the atoms that hold them, with the vacuum along +z. The minima and saddles are r²SCAN+rVV10's. The slab is periodic in its plane, so two bonded atoms may be printed a cell apart."}, "notes_on_the_results": {"doubts": ["At the saddle none of the step's own bonds is clearly forming or breaking: each is either well beyond a bond's length or little changed by the unstable mode, in which H145 moves most. So it's either a very loose saddle or that of another motion on the way, such as a group's turning. Values that rest on it are this path's, and a better path may lie lower."]}, "run_times": ["search for the step's paths with the learned potential PET-MAD and D3(BJ), 2 runs (164 atoms): 10,455 to 13,329 s each on 16 vCPUs (AMD EPYC, Intel Xeon).", "starts for a second search with the learned potential PET-MAD and D3(BJ), 2 runs (164 atoms): 419 to 567 s each on 8 vCPUs (AMD EPYC).", "searches for saddles and their ends with a learned potential, and not DFT, 2 runs (164 atoms): 101 to 202 s each on one shared H100.", "search for the lowest product with the learned potential PET-MAD and D3(BJ), 2 runs (162 to 164 atoms): 149 to 218 s each on 16 vCPUs (Intel Xeon).", "first guesses at the step's saddles with the learned potential PET-MAD and D3(BJ) (162 atoms): 697 s on 16 vCPUs (AMD EPYC).", "relaxations with a learned potential, and not DFT (160 atoms): 16 s on one shared H100.", "checks of the proposed structures with the learned potential PET-MAD and D3(BJ) (162 atoms): 30 s on 8 vCPUs (Intel Xeon).", "single points of a molecule or a capped cluster in HSE06-D3(BJ), ωB97M-V, r²SCAN+rVV10, in a triple-zeta basis, in PySCF, 8 runs (2 to 18 atoms): 4 to 85 s each on 8 vCPUs (AMD EPYC, Intel Xeon).", "CCSD(T) of a molecule or a capped cluster in a triple-zeta basis, with MP2 in a quadruple-zeta one, in PySCF, 8 runs (2 to 18 atoms): 4 to 240 s each on 8 vCPUs (AMD EPYC, Intel Xeon)."]}